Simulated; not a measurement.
{"formula": "Zr2NiAl3", "space_group": "R-3m", "property": "optical response and colour of a metal", "method": {"name": "r²SCAN", "program": "dft", "known_error": "In our tests on 21 metals, its reflectance near 633 nm missed the measured one by 4 percentage points in the median, but by 19 to 28 in copper, TiN and AuAl₂, and in an earlier test by 38 in VN."}, "notes": ["The spectrum is that of independent particles, without local fields or spin–orbit coupling. The free electrons' damping isn't calculated, but taken as 0.1 eV. The transitions between bands are smeared by 0.1 eV, and their lifetimes, which would smooth peaks and dips, are left out.", "A reflectance is a flat surface's at normal incidence, and the colour is that of its mirror reflection in daylight. They and ε are means over polarisations. The film is free-standing and has that mean ε, and the sunlight is AM1.5G. The sphere is far smaller than the wavelength, and a value for a range is a mean over photon energy.", "These are the figures of the magnetic order that is given, and can change much with that order. The plasma energy and colour can be far off if the moments are false.", "The lowest plasmon is taken as the first energy at which ε₁ rises through zero with an ε₂ under 2, or under 5 if that zero is sharp. The strongest peak of energy loss can lie far higher. Over 8 eV ε₁ often grazes zero, so the plasmon can be many eV wide, and another zero could have counted. Its energy hasn't been tested against measurement."], "caution": "The crystal's structure or ground state is in some doubt; see the notes after the results.", "values": {"unscreened_plasma_energy_of_free_electrons_eV": 2.02, "least_unscreened_plasma_energy_over_polarisations_eV": 1.75, "polarisation_of_plasmon_and_onset": "across c", "lowest_plasmon_eV": 17.0, "interband_onset_eV": null, "reflectance_percent": {"450 nm": 49, "550 nm": 48, "633 nm": 52, "650 nm": 53}, "permittivity_at_633_nm": {"ε1": -0.13, "ε2": 18}, "interband_ε2": {"0.5 eV": 91, "0.75 eV": 57, "1 eV": 42, "1.25 eV": 31, "1.5 eV": 28, "2 eV": 17, "3 eV": 15, "5 eV": 9.9}, "plasmonic_quality_−ε1/ε2_at_633_nm": 0.01, "colour_CIELAB": {"L*": 75, "a*": 4, "b*": 0, "C*": 4}, "sunlight_absorbed_by_an_opaque_piece_percent": 44, "daylight_through_a_10_nm_film_percent": 28, "width_of_hyperbolic_range_eV": 0.0, "absorption_of_a_small_sphere_in_water_um2_per_um3": {"400 to 700 nm": 15, "700 to 1350 nm": 4.9}, "mean_interband_ε2_from_800_to_2500_nm": 47}, "structure": {"cell": {"a": 5.257, "c": 12.473}, "sites": [["Zr", "6c", 0, 0, 0.3734], ["Ni", "3a", 0, 0, 0], ["Al", "9d", 0.5, 0, 0.5]], "relaxed_in": "r²SCAN", "starting_structure": "a calculated one from the Materials Project"}, "ground_state": {"method": "r²SCAN", "program": "dft", "energy_above_hull_meV_per_atom": 8, "magnetic_order": "antiferromagnetic"}, "notes_on_the_results": {"notes": ["The free electrons' plasma energy is 2.02 eV (2.1 across c and 1.7 along c). The plasmon is given for light polarised across c, where the crystal conducts best. That polarisation's ε₁ first rises through zero at 0.24 eV, but with an ε₂ of 81 that is too damped to count as a plasmon. The lowest zero that is sharp, or has little loss, is the plasmon at 17.00 eV.", "Up to 8 eV, the mean ε₂ of the transitions between bands has a local peak of 93 at 0.5 eV. For light polarised across c, the ε₂ of the transitions between bands is already over 1 at 0.3 eV, the lowest energy that is looked at, so no onset is given. A clear window, in which it stays under 1 just above the plasmon, is looked for only where the plasmon lies under 5 eV.", "The absorption of a small sphere of it in water has no strong, clear peak between 0.5 and 5 eV, but rises to 45 μm² per μm³ by 5 eV. The sphere's plasmon needs ε₁ near −3.5 and a small ε₂.", "From 0.77 eV to 1.63 eV, ε₁ is negative for one polarisation and positive for another, and that is the widest of several such stretches. But to count as hyperbolic it has to be larger in size than ε₂ in both, and no such range is 0.05 eV wide. Within that stretch it comes nearest at 1.44 eV, where ε is 3.6 + 27i across c and −4.7 + 33i along c.", "The remaining notes are on the crystal's structure and ground state.", "DFT often gives a metal weak moments that the real one lacks, so this one's may not be real."]}, "run_times": {"this_property": ["r²SCAN single point with independent-particle optics (12 atoms, 500 k-points, 142 bands, k·p interpolation between the k-points, spin-polarised): 65 s on 16 vCPUs (AMD EPYC)."]}}